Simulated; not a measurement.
{"formula": "CdInPSe", "space_group": "R3m", "property": "point defect", "of": {"defect": "Se vacancy"}, "method": {"name": "DD-RSH-CAM supercell at one k-point, with the atoms held where r²SCAN+rVV10 left them after a search in PBEsol, and corrected for its size", "program": "VASP 6.6.1, with our DFT code for the band gap and the permittivities, and pydefect 0.10.1 for the correction", "known_error": "Seven anion vacancies' levels were 0.2 eV from measured ones on average."}, "notes": ["Charges from +2 to −2 were calculated, in a supercell of 48 atoms whose images lie 11.2 Å apart. There, at one mean-value k-point, away from Γ, VASP relaxed 13 defect structures with PBEsol, and then, with r²SCAN+rVV10, the best at each charge that the defect held. A relaxation stops, often at its first step in the second functional, once it is predicted to gain under 4 meV more in the first or 8 meV in the second, and that gain is counted. One that runs out of steps may have up to 50 meV left. The size correction (after Kumagai and Oba) uses a static permittivity of 11.3 to 11.4 by axis."], "caution": "The crystal's structure or ground state is in some doubt; see the notes after the results.", "structure": {"cell": {"a": 4.211, "c": 20.953}, "sites": [["Cd", "3a", 0, 0, 0], ["In", "3a", 0, 0, 0.4903], ["P", "3a", 0, 0, 0.1207], ["Se", "3a", 0, 0, 0.6165]], "relaxed_in": "r²SCAN+rVV10", "starting_structure": "a calculated one, made by putting other elements into a structure from the Materials Project or the Crystallography Open Database and relaxing it with the learned potential PET-OMat"}, "values": {"host_band_gap_eV": 1.56, "stable_charges": [2, 0], "transition_levels": [{"charges": "+2/0", "above_valence_band_eV": 0.93, "below_conduction_band_eV": 0.63}]}, "ground_state": {"method": "r²SCAN+rVV10", "program": "our DFT code", "energy_above_hull_meV_per_atom": 18, "magnetic_order": "none"}, "notes_on_the_results": {"notes": ["VASP then ran DD-RSH-CAM on five of the defect's structures and on the perfect cell, with the atoms held. Those are the states that were stable in r²SCAN or might become so, and the hybrid hasn't tested any other charge. The valence-band top is the perfect cell's highest level, moved by r²SCAN's step from its k-point to the true top, and the gap of 1.6 eV is DD-RSH-CAM's by our DFT code. DD-RSH-CAM's share of exact exchange falls from 100% at short range to 12% at long range, which is the inverse of the crystal's electronic permittivity, and is half way between at 0.4 Å.", "As the Fermi level rises through the gap, the defect's charge goes from +2 to 0. (+2/0) lies 0.93 eV above the valence-band top and 0.63 eV below the conduction-band bottom. It takes more than one electron at once (negative U), and there the charge +1 lies 0.35 eV higher. No negative state was found to be stable in the gap (though the crossing (0/−1) lies only 0.46 eV inside the conduction band).", "Counting from the valence-band top, the study from r²SCAN+rVV10's energies, in HSE06's gap of 1.4 eV, has (+2/0) at 0.62 eV. That puts (+2/0) 0.75 eV below HSE06's conduction-band bottom.", "At a charge of +2, its nearest In (at first 2.64 Å away) moves about 0.45 Å outwards, and its 3 nearest Cd (at first 2.65 Å away) move about 0.45 Å outwards. At a charge of 0, its nearest In (at first 2.64 Å away) moves about 0.3 Å inwards, and its 3 nearest Cd (at first 2.65 Å away) move about 0.6 Å inwards.", "The remaining notes are on the crystal's structure and ground state.", "At its size, the gap in r²SCAN+rVV10 is typically 20 to 40% too narrow, by our tests, and can be under half the real one."]}, "run_times": {"this_property": ["Our DFT code, r²SCAN DFPT permittivity and Born charges with their ground state (4 atoms, 242 k-points, 1,323-point k-mesh for the density and further k-points of its own for the field's response): 1.7 min on 4 vCPUs (AMD EPYC).", "Our DFT code, RPA@r²SCAN dielectric matrix at one q-point with its ground state (4 atoms, 4 k-points, 963 empty bands, 150 eV screening cutoff): 8 s on 16 vCPUs (AMD EPYC).", "Our DFT code, DD-RSH-CAM single point (4 atoms, 196 k-points): 35 s on 16 vCPUs (AMD EPYC).", "Our DFT code, DD-RSH-CAM's screened stand-in single point with band energies (4 atoms, 196 k-points, bands at 1 k-point): 43 s on 16 vCPUs (AMD EPYC).", "Our DFT code, r²SCAN single point, 2 runs (4 atoms): 6 s (108 k-points) and 8 s (392 k-points) on 4 vCPUs (AMD EPYC).", "Our DFT code, r²SCAN single point with band energies, 5 runs (4 atoms): from 7 s (242 k-points, bands at 12 k-points) to 17 s (242 k-points, bands at 150 k-points) on 4 vCPUs (AMD EPYC), summing to 50 s.", "Our DFT code, HSE06 single point with band energies (4 atoms, 196 k-points, bands at 1 k-point): 36 s on 16 vCPUs (AMD EPYC).", "Our DFT code, r²SCAN DFPT Γ-point phonons, permittivity and Born charges with their ground state (4 atoms, 242 k-points, 1,323-point k-mesh for the density and further k-points of its own for the field's response): 41 s on 16 vCPUs (AMD EPYC).", "pydefect, finite-size charge corrections, 21 runs: 2 to 3 s each on 4 vCPUs, summing to 46 s.", "Its runs, timed or not, include those on the perfect crystal, and the semilocal search for the defect's structures."]}}